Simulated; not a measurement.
{"formula": "La2ZrN2S2", "space_group": "I4/mmm", "property": "spin–orbit splittings at the band edges", "method": {"name": "r²SCAN with spin–orbit coupling", "program": "dft", "known_error": "In our tests on 11 semiconductors with no atom heavier than tellurium, r²SCAN's split-off energies were typically 5% under the measured ones (in Carrier and Wei, arXiv:cond-mat/0403409), while its gaps are usually too narrow, and its spin splittings have had only one test against measurement (Sakano et al., arXiv:1205.3005)."}, "notes": ["The bands, and so the gap, were made self-consistent with spin–orbit coupling, with no atom moved.", "The crystal has an inversion, which with time reversal keeps every level twofold, so no band's spins are split."], "structure": {"cell": {"a": 4.272, "c": 14.745}, "sites": [["La", "4e", 0, 0, 0.3808], ["Zr", "2a", 0, 0, 0], ["N", "4c", 0, 0.5, 0], ["S", "4e", 0, 0, 0.1778]], "relaxed_in": "r²SCAN", "starting_structure": "a calculated one from the Alexandria database"}, "values": {"r²SCAN_gap_without_the_coupling_eV": 1.03, "r²SCAN_gap_with_the_coupling_eV": 0.97, "valence_top_at": "Γ", "conduction_bottom_at": "Γ", "valence_spin_splitting_meV": 0, "valence_spin_splitting_coefficient_α_eV_Å": 0, "conduction_spin_splitting_meV": 0, "conduction_spin_splitting_coefficient_α_eV_Å": 0}, "ground_state": {"method": "r²SCAN", "program": "dft", "energy_above_hull_meV_per_atom": 29, "magnetic_order": "none"}, "notes_on_the_results": {"notes": ["Without the coupling, neither edge is a threefold level that lies clear of the other bands, so no split-off energy is given.", "The remaining notes are on the crystal's structure and ground state.", "At its size, the gap in r²SCAN is typically 20 to 40% too narrow, by our tests, and can be under half the real one."]}, "run_times": {"this_property": ["r²SCAN+SOC single point with band energies (7 atoms, 64 k-points, with a search for the band edges over many further k-points): 12 s on 16 vCPUs (AMD EPYC)."]}}